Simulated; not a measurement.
{"fragment": "SiH2I", "formula": "SiH2I", "covered_by": "I*, 8 in the cell, or 5.9 a nm²", "face": "Mo₃Si(110)", "about": "Part of a network of reactions for the thermal atomic layer deposition of Mo3Si on itself. The slab was cut from the crystal at rev-vdW-DF2's lattice (a = 4.891 Å), and is 6.7 Å thick, with its lowest 44% of atoms held and Si outermost. In rev-vdW-DF2 it had the lowest surface energy of 15 endings of 5 low-index faces that aren't polar, each in its smallest cell, at chemical potentials midway between those of the film's equilibria with its two neighbouring solids. In rev-vdW-DF2's tests of this slab with Cl, CO and an adatom, a finer k-mesh than the energies' moved an energy of adsorption by up to 0.008 eV (0.5%), a wider cell (where the site was the same) by 0.005 eV (0.3%), and more held layers by 0.05 eV (3.1%), where the percentages are of those energies' mean size.", "method": "Plane-wave PAW DFT in our DFT code. rev-vdW-DF2 made the structures and vibrations, from starts that learned potentials proposed, and r²SCAN+rVV10, optB88-vdW and RPBE are single points on those structures. optB88-vdW is close kin to rev-vdW-DF2, so their agreement shows little. RPBE has no dispersion, so it binds large fragments too weakly, to the slab and to each other. A star marks what is adsorbed. Energies are electronic, with no zero-point energy unless they say so. PET-MAD ran with D3 dispersion. The slab is Mo48Si24, with its lowest 32 atoms held, in a cell of 1.35 nm² by 25 Å, with a dipole correction. Its k-mesh is 2×2 shifted for structures and 3×3 shifted for energies, which are extrapolated from a Gaussian smearing of 0.2 eV. Each energy had a search for lower electronic states. rev-vdW-DF2's also tested for a magnet, and the other methods have spin only where it found one. In a bond or a structure the slab's atoms are marked (s) and the layer's (l), and z is from the slab's highest atom under the layer alone. Atoms count as bonded within 1.22 times the sum of their covalent radii plus 0.1 Å, and hollows of different stacking aren't told apart. Wavenumbers are with the slab held still, so by the reduced mass the stretch of a bond to one of its atoms is too low, by up to about half where that atom is much the lighter. The layer is held still too, so the stretch of a heavy atom's bond to one of its light atoms can be several times too low. The layer's copies are spectators, and whatever the equation names is added to them. Every structure has that same count, which stay whole on the slab but are arranged anew, and its energy is taken against the layer alone, as its own search arranged it, which needn't be the lowest way. What is added can squeeze the spectators into the rest of a small cell, which can cost more than on a wide face at this coverage. Only a metal atom that is added, bare or in a complex, may bond to spectators, and not if one of its ligands is their like. Any other bond to one counts as another species, and so as another step. Whether such a layer would form, or last at a process's temperature, isn't tested here.", "the_layer_alone_in_rev-vdW-DF2": {"copies_by_their_bonds": {"I to 1 Mo and 1 Si": 8}}, "known_errors": ["Against 9 binding energies of H, O and small molecules on Ru, Rh and Ir, derived from measurements, the mean absolute error was 0.33 eV (29% of the mean size) in rev-vdW-DF2, 0.49 (43%) in r²SCAN+rVV10, 0.33 (29%) in optB88-vdW and 0.29 (25%) in RPBE. In rev-vdW-DF2, all of them were too strong. RPBE's error is mostly that of NH₃ and two alkanes, which it binds too weakly or not at all. In rev-vdW-DF2, 7 differences between them of over 0.2 eV (0.61 on average) were 25% off, and 100% had the right sign. So rev-vdW-DF2 missed our pass mark (0.2 eV and 25%, with differences under 50% off and 85% right in sign). Trends between faces are barely tested. No measured case had a halogen, a precursor or a large ligand, or was on Mo or a compound.", "That check is of clean faces. Among spectators only two values were checked, water's binding among O on Ru and CO's barrier to burning among O on Rh (with 0.44 of a layer, against the measured 0.5), and the mean absolute error was 0.18 eV (20% of the mean size) in rev-vdW-DF2, 0.33 (37%) in r²SCAN+rVV10, 0.18 (21%) in optB88-vdW and 0.27 (30%) in RPBE. These are too few for a pass.", "A lower arrangement may exist. A fragment that is no step's reactant has seldom had such a start.", "Of 161 random states and tops on covered faces, a search twice as long from another seed found one lower by over 0.1 eV for 29 (18%), by 1.12 eV at most, and only a higher one for 25. It found one for 1 of the 2 that had none.", "In 14 random cases with no spin in the narrower cells, VASP's r²SCAN+rVV10 gave the saddles' heights over their two ends within 0.008 eV of this program's on average (1.0% of their mean size), and 0.04 eV at worst."], "search": "The learned potential PET-MAD relaxed 64 starts, and then 32 changes to the lowest. One more had DFT's state on the clean face, held while the spectators settled. Some were set aside, as it bonded to a spectator (39 starts); two spectators came within bonding distance (3 starts); a spectator rose out of contact with the slab (1 start). Another learned potential relaxed the lowest again. DFT relaxed 6 of the proposed structures.", "reaction": "SiH4(g) + HI(g) → SiH2I* + 1.5 H2(g)", "its_energy_eV": {"covered": {"rev-vdW-DF2": -0.37, "r²SCAN+rVV10": -0.34, "optB88-vdW": -0.33, "RPBE": 0.78, "range": "1.15 eV, 253% of their mean size (0.04 eV without RPBE)", "signs": "differ, but only by RPBE's"}, "clean": {"rev-vdW-DF2": -2.01, "r²SCAN+rVV10": -1.99, "optB88-vdW": -2.01, "RPBE": -1.2}}, "rise_from_the_clean_face_eV": {"rev-vdW-DF2": 1.64, "r²SCAN+rVV10": 1.65, "optB88-vdW": 1.68, "RPBE": 1.98, "range": "0.34 eV, 20% of their mean size (0.04 eV without RPBE)", "signs": "agree"}, "in_rev-vdW-DF2": {"bonded": "Si to 1 Mo and 1 Si; H to 1 Mo", "bonded_on_the_clean_face": "Si to 1 Mo; I to 1 Mo", "bonds_to_the_slab_Å": {"Si1–Si(s)": [2.31], "Si1–Mo(s)": [2.77], "H2–Mo(s)": [1.89]}, "own_bonds_Å": {"Si1–H2": 1.61, "Si1–H3": 1.49, "Si1–I4": 2.48}, "bader_charge_e": -0.16, "bader_charges_e": {"Si1": 1.5, "H2": -0.59, "H3": -0.62, "I4": -0.46}, "work_function_eV": {"the_layer_alone": 4.83, "with_it": 5.0}, "wavenumbers_cm-1": "28 50 72 169 254 375 473 655 704 1330 1452 2156", "to_the_nearest_spectators_Å": ["H3–I(l) 3.06", "H2–I(l) 3.22", "Si1–I(l) 3.62"], "structure_Å": "Si1 0.00 0.00 1.77; H2 1.54 0.12 1.29; H3 -0.30 -1.44 2.00; I4 0.20 0.95 4.05; Mo(s) 1.44 0.17 -0.60; Si(s) -1.06 1.07 0.02; I(l) 0.28 -4.44 2.10; I(l) 4.29 1.54 2.13; I(l) 2.85 -1.96 2.82"}, "doubts": ["Some of these results are doubtful; see the notes after them."], "notes_on_the_results": {"doubts": ["In rev-vdW-DF2 2 of 5 starts of SiH2I* on the clean face didn't stay as they were. The lowest of those became SiH2* + I*, 0.51 eV below the given state, which may be short-lived."]}, "run_times": ["a search for a fragment's layers with the learned potential PET-MAD (84 atoms): 1,198 s on 16 vCPUs (AMD EPYC).", "anneals by molecular dynamics, and relaxations with a learned potential, and not DFT (80 atoms): 90 s on one shared H100.", "relaxations with a learned potential, and not DFT, 2 runs (80 to 84 atoms): 1 s each on one shared H100.", "rev-vdW-DF2 relaxation of a slab in our DFT code, 9 runs (80 to 84 atoms): 57 to 221 s each on 16 vCPUs (AMD EPYC, Intel Xeon).", "rev-vdW-DF2 single point on a slab in our DFT code, with a search for lower electronic states, 5 runs (80 to 84 atoms): 34 to 414 s each on 16 vCPUs (AMD EPYC).", "a search for a fragment's poses with the learned potential PET-MAD (76 atoms): 168 s on 16 vCPUs (AMD EPYC).", "a search for a fragment's poses among spectators with the learned potential PET-MAD (84 atoms): 370 s on 16 vCPUs (Intel Xeon).", "a search for spectators' places around a held fragment with the learned potential PET-MAD (84 atoms): 87 s on 16 vCPUs (AMD EPYC).", "r²SCAN+rVV10 single point on a slab in our DFT code, with a search for lower electronic states, 2 runs (80 to 84 atoms): 166 to 178 s each on 16 vCPUs (AMD EPYC).", "optB88-vdW single point on a slab in our DFT code, with a search for lower electronic states, 2 runs (80 to 84 atoms): 66 to 79 s each on 16 vCPUs (AMD EPYC).", "RPBE single point on a slab in our DFT code, with a search for lower electronic states, 2 runs (80 to 84 atoms): 44 to 53 s each on 16 vCPUs (AMD EPYC).", "rev-vdW-DF2 force constants of an adsorbate by finite differences in our DFT code (84 atoms): 1,086 s on 16 vCPUs (Intel Xeon)."]}